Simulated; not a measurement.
{"formula": "MgSn(BO3)2", "space_group": "R-3", "property": "point defect", "of": {"defect": "N on O's site"}, "method": {"name": "HSE06 supercell at one k-point, with the atoms held where r²SCAN left them after a search in PBEsol, and corrected for its size", "program": "VASP 6.6.1, with our DFT code for the band gap and the permittivities, and pydefect 0.10.1 for the correction", "known_error": "Only two deep acceptors' levels were checked, which were 0.06 and 0.13 eV deeper than measured."}, "notes": ["Charges from +3 to −1 were calculated, in a supercell of 110 atoms whose images lie 10.3 Å apart. There, at one mean-value k-point, away from Γ, VASP relaxed 15 defect structures with PBEsol, and then, with r²SCAN, the best at each charge that the defect held. A relaxation stops, often at its first step in the second functional, once it is predicted to gain under 4 meV more in the first or 8 meV in the second, and that gain is counted. One that runs out of steps may have up to 50 meV left. The size correction (after Kumagai and Oba) uses a static permittivity of 7.4 to 8.4 by axis.", "Only the nearest neighbours are listed, so longer bonds may be left out.", "The remaining notes are on the crystal's structure and ground state.", "The gap in r²SCAN is typically 20 to 30% too narrow, by our tests."], "caution": "Some of these results are doubtful; see the notes after them.", "structure": {"cell": {"a": 4.715, "c": 14.937}, "sites": [["Mg", "3a", 0, 0, 0], ["Sn", "3b", 0, 0, 0.5], ["B", "6c", 0, 0, 0.248], ["O", "18f", 0.0024, 0.2932, 0.2485]], "relaxed_in": "r²SCAN", "starting_structure": "a calculated one from the Materials Project"}, "values": {"host_band_gap_eV": 5.84, "stable_charges": [3, 2, 1, 0, -1], "transition_levels": [{"charges": "+3/+2", "above_valence_band_eV": 0.41, "below_conduction_band_eV": 5.44}, {"charges": "+2/+1", "above_valence_band_eV": 1.03, "below_conduction_band_eV": 4.82}, {"charges": "+1/0", "above_valence_band_eV": 1.67, "below_conduction_band_eV": 4.17}, {"charges": "0/-1", "above_valence_band_eV": 3.23, "below_conduction_band_eV": 2.61}]}, "ground_state": {"method": "r²SCAN", "program": "our DFT code", "energy_above_hull_meV_per_atom": 0, "magnetic_order": "none"}, "notes_on_the_results": {"notes": ["VASP then ran HSE06 on five of the defect's structures and on the perfect cell, with the atoms held. Those are the states that were stable in r²SCAN or might become so, and the hybrid hasn't tested any other charge. The valence-band top is the perfect cell's highest level, moved by r²SCAN's step from its k-point to the true top, and the gap of 5.8 eV is HSE06's by our DFT code. These values leave out spin–orbit coupling, which hardly changes the ground state's gap.", "As the Fermi level rises through the gap, the defect's charge goes from +3 to +2, then +1, then 0, then −1. (+3/+2) lies 0.41 eV above the valence-band top and 5.44 eV below the conduction-band bottom. (+2/+1) lies 1.03 eV above the valence-band top and 4.82 eV below the conduction-band bottom. (+1/0) lies 1.67 eV above the valence-band top and 4.17 eV below the conduction-band bottom. (0/−1) lies 3.23 eV above the valence-band top and 2.61 eV below the conduction-band bottom.", "Counting from the valence-band top, the study from r²SCAN's energies, in the same gap, has (+3/+2) at 0.29 eV; (+2/+1) at 1.08 eV; (+1/0) at 1.44 eV; (0/−1) at 3.32 eV.", "At a charge of −1, it has 1 B at 1.38 Å, 1 Sn at 1.99 Å and 1 Mg at 2.03 Å, where O had 1 B at 1.38 Å, 1 Sn at 2.07 Å and 1 Mg at 2.11 Å. At a charge of 0, with one unpaired electron and 80% of the atoms' spin on one N, it has 1 B at 1.45 Å, 1 Sn at 2.10 Å and 1 Mg at 2.14 Å, where O had 1 B at 1.38 Å, 1 Sn at 2.07 Å and 1 Mg at 2.11 Å. At a charge of +1, it has 1 B at 1.48 Å, 1 O at 1.53 Å and 1 Sn at 2.12 Å, where O had 1 B at 1.38 Å, 1 Sn at 2.07 Å and 1 Mg at 2.11 Å (of which 1 Mg is now 2.42 Å away), and lies 0.6 Å off the site, and one O atom has moved 0.8 Å towards the defect's site. At a charge of +2, with one unpaired electron and 64% of the atoms' spin on one N, it has 1 O at 1.37 Å, 1 B at 1.51 Å and 1 Sn at 2.19 Å, where O had 1 B at 1.38 Å, 1 Sn at 2.07 Å and 1 Mg at 2.11 Å (of which 1 Mg is now 2.93 Å away), and lies 0.9 Å off the site, and one O atom has moved 0.8 Å towards the defect's site. At a charge of +3, it has 2 O at 1.42 to 1.53 Å, 1 B at 1.53 Å and 1 Mg at 2.21 Å, where O had 1 B at 1.38 Å, 1 Sn at 2.07 Å and 1 Mg at 2.11 Å (of which 1 Sn is now 3.66 Å away), and lies 1.5 Å off the site.", "At a charge of +3, HSE06 leaves a force of 0.8 eV/Å, net of any in the perfect cell, on an atom, so that state might gain up to some tenths of an eV by relaxing.", "In the study in r²SCAN, the last hole at a charge of +3 is bound hardly more deeply, if at all, than one that traps itself in the perfect crystal, which gains 0.70 eV with its self-interaction avoided. So it may belong or pass to the host, and that charge may not be stable. HSE06 often makes so wide a gap too narrow, by a few tenths of an eV or, in the widest, by over 2 eV, so levels may lie further from one edge or both than is given, and one just inside the true gap may be missed."]}, "run_times": {"this_property": ["Our DFT code, r²SCAN single point (10 atoms, 100 k-points): 6 s on 4 vCPUs (AMD EPYC).", "Our DFT code, HSE06 single point with band energies (10 atoms, 4×4×4 k-mesh, bands at 1 k-point): 15 s on 16 vCPUs (AMD EPYC).", "Our DFT code, r²SCAN single point with band energies (10 atoms, 200 k-points, bands at 4 k-points): 8 s on 4 vCPUs (AMD EPYC).", "Our DFT code, r²SCAN DFPT Γ-point phonons, permittivity and Born charges with their ground state (10 atoms, 100 k-points, further k-points of its own for the field's response): 16 s on 16 vCPUs (AMD EPYC).", "pydefect, finite-size charge corrections, 20 runs: 2 to 3 s each on 4 vCPUs, summing to 44 s.", "Its runs, timed or not, include those on the perfect crystal, and the semilocal search for the defect's structures."]}}